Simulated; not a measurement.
{"formula": "Ho2(CO3)3", "space_group": "I2_13", "property": "refractive index and optical absorption", "method": {"name": "r²SCAN by independent particles, moved to HSE06's gap, without excitons, local fields, phonons or spin–orbit coupling", "program": "our DFT code", "known_error": "We have no test with 4f electrons held in the core, and in our tests on 54 other crystals with direct gaps over 1.2 eV, it missed the refractive index measured below the gap by 3% on average."}, "notes": ["The 4f electrons of Ho are held in the core, so every transition from or to them is missing, and the real crystal can absorb light below these onsets.", "The onsets share the error of HSE06's gap. In our tests on 19 crystals other than halides to which it gave over 6 eV, HSE06 missed the measured gap, mostly an edge of absorption, by 0.65 eV on average, and was usually too narrow.", "Coordinates of k are in the reciprocal axes of the conventional cell.", "The remaining notes are on the crystal's structure and ground state.", "Ho is calculated as trivalent, with its 4f electrons held in the core, so their moment and levels are left out. Its PAW file is pslibrary's, regenerated with an added f projector that was set by agreement with VASP.", "The gap in r²SCAN is usually too narrow, but the 4f levels that are left out, above all Pr's and Tb's, can really lie inside a wide gap, and make the real one narrower still."], "structure": {"cell": {"a": 9.062}, "sites": [["Ho", "8a", 0.0286, 0.0286, 0.0286], ["C", "12b", 0.3381, 0, 0.25], ["O", "12b", 0.4796, 0, 0.25], ["O", "24c", -0.002, 0.1271, 0.2698]], "relaxed_in": "r²SCAN", "starting_structure": "a guess, made by putting other elements into another crystal's structure, and relaxing or resizing it with learned potentials"}, "values": {"refractive_index_at_long_wavelengths": 1.63, "electronic_permittivity": 2.66, "refractive_index_at_589_nm": 1.64, "abbe_number": 61, "onset_of_direct_absorption_at_1_per_μm_eV": 7.9, "onset_above_band_gap_eV": 0.09, "onset_of_direct_absorption_at_10_per_μm_eV": 8.1, "direct_absorption_at_589_nm_per_μm": 0, "efficiency_of_an_ideal_solar_cell_0.5_μm_thick_by_direct_absorption_percent": 0.0}, "ground_state": {"method": "r²SCAN", "program": "our DFT code", "energy_above_hull_meV_per_atom": 0, "magnetic_order_without_4f_moments": "none"}, "notes_on_the_results": {"notes": ["Every transition is moved up by 1.26 eV, which makes the least direct gap 7.90 eV, as in HSE06. The band gap in HSE06 is 7.81 eV, and without phonons nothing is absorbed between the two.", "The transition across r²SCAN's least direct gap, at a point near k = (0.56, 0, 0), is weak: its Kane energy 2|p|²/m is 0.15 eV, as a mean over polarisations. The first transition at that point whose mean Kane energy is 1 eV or more lies 0.34 eV higher.", "Up to 15 eV, the mean ε₂, smoothed by 0.1 eV, has peaks of 3.2 at 8.4 eV and 4.2 at 9.6 eV."]}, "run_times": {"this_property": ["Our DFT code, HSE06 single point with band energies (28 atoms, 3×3×3 k-mesh, bands at 5 k-points): 3.7 min on 16 vCPUs (Intel Xeon).", "Our DFT code, r²SCAN single point with independent-particle optics (28 atoms, 4×4×4 k-mesh, 201 bands, k·p interpolation between the k-points): 1.8 min on 4 vCPUs (Intel Xeon).", "Our DFT code, r²SCAN single point with independent-particle optics (28 atoms, 4×4×4 k-mesh, 1 k-point for the optics, 81 empty bands): 55 s on 4 vCPUs (Intel Xeon).", "Together these used 71 vCPU-minutes."]}}